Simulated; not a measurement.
{"formula": "La7C3I10", "space_group": "P-1", "property": "Bader charges", "method": {"name": "r²SCAN+rVV10, with Bader's analysis of the density", "program": "our DFT code", "known_error": "In our tests on over 100 crystals, our DFT code's and VASP's mean charges of an element differed by 0.01 e in the median, and by about 0.3 e at most, in perchlorates, where our DFT code's match a calculation with all the electrons."}, "notes": ["Sites are numbered by element in the order of the structure's list, and are given only where an element's atoms differ by 0.05 e or more.", "A Bader charge is not an oxidation state: in a salt it's usually smaller, and in an alloy it also counts how the atoms share the space.", "Our own script averages the atoms' charges, and gives any maximum of the density on a bond between two like atoms of a non-metal or metalloid to those atoms.", "Electrons between the atoms, as in an electride, count as an atom's unless the density has a maximum there.", "The values leave out spin–orbit coupling.", "The remaining notes are on the crystal's structure and ground state.", "Without a U, r²SCAN+rVV10 can turn an insulating oxide or halide with moments into a metal.", "r²SCAN+rVV10 can give a metal moments that are too large, or that the real one lacks, and can choose the wrong order."], "values": {"mean_charges_e": {"La": 1.61, "C": -1.4, "I": -0.7}, "charges_of_unlike_sites_e": {"La1": 1.6, "La2": 1.6, "La3": 1.56, "La4": 1.62, "La5": 1.61, "La6": 1.58, "La7": 1.67}, "mean_basin_volumes_Å3": {"La": 23.7, "C": 16.2, "I": 47.9}}, "structure": {"cell": {"a": 9.773, "b": 11.782, "c": 14.041, "alpha": 79.46, "beta": 71.25, "gamma": 65.85}, "sites": [["La", "2i", 0.038, 0.2927, 0.3097], ["La", "2i", 0.1202, 0.5753, 0.3606], ["La", "2i", 0.2448, 0.4515, 0.0789], ["La", "2i", 0.3292, 0.746, 0.1009], ["La", "2i", 0.3681, 0.2211, 0.4161], ["La", "2i", 0.4487, 0.6154, 0.8238], ["La", "2i", 0.4572, 0.0776, 0.1639], ["C", "2i", 0.2542, 0.3877, 0.2775], ["C", "2i", 0.3319, 0.2734, 0.2317], ["C", "2i", 0.4613, 0.5572, 0.0227], ["I", "2i", 0.0054, 0.2769, 0.8307], ["I", "2i", 0.0654, 0.149, 0.5237], ["I", "2i", 0.1047, 0.5787, 0.8784], ["I", "2i", 0.1446, 0.0215, 0.2246], ["I", "2i", 0.2102, 0.8949, 0.907], ["I", "2i", 0.221, 0.4524, 0.5702], ["I", "2i", 0.3093, 0.7497, 0.6225], ["I", "2i", 0.351, 0.1969, 0.957], ["I", "2i", 0.4324, 0.6336, 0.3057], ["I", "2i", 0.4538, 0.0707, 0.6372]], "relaxed_in": "r²SCAN+rVV10", "starting_structure": "a calculated one from the Materials Project"}, "ground_state": {"method": "r²SCAN+rVV10", "program": "our DFT code", "energy_above_hull_meV_per_atom": 0, "magnetic_order": "ferromagnetic", "kind_of_order_is_decided_in_this_method": false}, "run_times": {"this_property": ["Our DFT code, r²SCAN+rVV10 single point with Bader charges (40 atoms, 75 k-points, spin-polarised): 19 min on 16 vCPUs (AMD EPYC)."]}}